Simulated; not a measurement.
{"formula": "BaCuZn4", "space_group": "C2/m", "property": "orbital make-up of the electronic states", "method": {"name": "r²SCAN, with Löwdin's projections of the states", "program": "our DFT code", "known_error": "In our tests on 61 crystals, our DFT code and VASP agreed within 0.05 eV on a centre and 1 point on a share nine times in ten, but another choice of orbitals often changes a share by 10 to 60% of itself, and typically moves a centre by 0.1 eV, or by 0.3 for an early metal's d and 0.7 for a metal's p."}, "notes": ["Our DFT code projects the states on free atoms' orbitals, made orthogonal by Löwdin's method, and our own script averages over energy, so counts and shares are approximate.", "A shell's centre is the mean energy of the middle 80% of its filled states, over all its element's atoms, and its marks are the means around their 10% and 90% points. Its count includes its share of the bonds, so a formally empty shell has one too.", "In our tests against measurement (in arXiv:1505.05245 and arXiv:2007.11150), r²SCAN put the d states of Zn and Cd 1.6 to 3.2 eV too high.", "Energies are from the Fermi level, and states are counted down to −12 eV, or −17 for Ba 5p and Zn 3d. A shell may have gaps between its marks, so its centre is a mean and needn't be a level. Weight in a distant band can pull a mark far out, and the centre too.", "Densities of states are of both spins, and are converged to about 5%, except beside narrow peaks and in dips. Those at the Fermi level are averaged over about 0.1 eV, so beside a steep edge they take in its tail.", "The empty d shell of Ba is projected on for the shares, and not for the counts.", "The d shell of Ba is wide enough to take in part of the neighbours' states, so its weight at the Fermi level can be too high.", "These states are calculated without spin–orbit coupling, which would split Ba 5p."], "caution": "Some of these results are doubtful; see the notes after them.", "values": {"filled_shells": {"Ba 5p": {"electrons_per_atom": 6.0, "centre_eV": -14.01, "lower_mark_eV": -14.4, "upper_mark_eV": -13.8}, "Cu 3d": {"electrons_per_atom": 9.8, "centre_eV": -3.31, "lower_mark_eV": -4.3, "upper_mark_eV": -2.6}, "Zn 3d": {"electrons_per_atom": 10.0, "centre_eV": -7.49, "lower_mark_eV": -8.0, "upper_mark_eV": -7.0}}, "states_at_the_fermi_level_per_eV_per_atom": 0.45, "mean_states_per_eV_per_atom_in_ranges_from_the_fermi_level": {"−1.5 to 0 eV": 0.39, "−0.3 to 0 eV": 0.47, "0 to 0.3 eV": 0.43, "0 to 1.5 eV": 0.42}, "shares_at_the_fermi_level_percent": {"Ba 5d": 39, "Cu 3d": 3, "Zn 3d": 1, "the rest": 57}, "states_at_the_fermi_level_per_eV_per_atom_of_its_element": {"Ba 5d": 1.06, "Cu 3d": 0.078, "Zn 3d": 0.007}}, "structure": {"cell": {"a": 16.07, "b": 6.568, "c": 4.786, "beta": 102.54}, "sites": [["Ba", "4i", 0.2192, 0, 0.1663], ["Cu", "4i", 0.4512, 0, 0.247], ["Zn", "4g", 0, 0.1958, 0], ["Zn", "4i", 0.3868, 0, 0.7378], ["Zn", "8j", 0.0865, 0.186, 0.5519]], "relaxed_in": "r²SCAN", "starting_structure": "a calculated one from the Alexandria database"}, "ground_state": {"method": "r²SCAN", "program": "our DFT code", "energy_above_hull_meV_per_atom": 110, "magnetic_order": "none"}, "notes_on_the_results": {"notes": ["Within 1.5 eV of the Fermi level the density of states, per eV and atom and averaged over about 0.1 eV, is highest (0.51) at +1.00 eV. Within 1.5 eV of the Fermi level it is lowest (0.28) at the upper end of that range.", "The rest of the states lies in shells that aren't named, such as most elements' outer s, or in no orbital, as between the atoms. At the Fermi level it is so large that the named shells are a poor description. Most metals' empty p shells aren't projected on, so their neighbours' counts and shares take in part of that weight."]}, "run_times": {"this_property": ["Our DFT code, r²SCAN single point with density of states, 2 runs (12 atoms, 288 k-points, 1,694-point k-mesh for the density of states): 1.8 to 2.2 min each on 16 vCPUs (Intel Xeon).", "Of these, the runs added for the analysis of the shells (methods run: r²SCAN) used 36 vCPU-minutes.", "Of these, the runs added for the analysis of the Fermi level (methods run: r²SCAN) used 28 vCPU-minutes.", "A calculation may also rest on runs that weren't added for it."]}}